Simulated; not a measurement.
{"formula": "VO2F", "space_group": "Cc", "property": "spin–orbit splittings at the band edges", "method": {"name": "r²SCAN with spin–orbit coupling", "program": "dft", "known_error": "In our tests on 11 semiconductors with no atom heavier than tellurium, r²SCAN's split-off energies were typically 5% under the measured ones (in Carrier and Wei, arXiv:cond-mat/0403409), while its gaps are usually too narrow, and its spin splittings have had only one test against measurement (Sakano et al., arXiv:1205.3005)."}, "notes": ["The bands, and so the gap, were made self-consistent with spin–orbit coupling, with no atom moved.", "Coordinates of k are in the reciprocal axes of the conventional cell.", "The remaining notes are on the crystal's structure and ground state.", "In our tests on thirteen oxides of pentavalent V, the gap in r²SCAN was from 13% narrower than the measured one to 30% wider, and more often wider."], "caution": "The crystal's structure or ground state is in some doubt; see the notes after the results.", "values": {"r²SCAN_gap_without_the_coupling_eV": 2.01, "r²SCAN_gap_with_the_coupling_eV": 2.0, "valence_top_at": "Γ", "conduction_bottom_at": "near k = (1, 0.1, 0)", "valence_spin_splitting_meV": 0, "valence_spin_splitting_coefficient_α_eV_Å": "under 0.05", "conduction_spin_splitting_meV": 15, "conduction_spin_splitting_coefficient_α_eV_Å": 0.07}, "structure": {"cell": {"a": 9.331, "b": 5.043, "c": 12.447, "beta": 90.13}, "sites": [["V", "4a", 0, 0.0081, 0], ["V", "4a", 0.1642, 0.4664, 0.1645], ["V", "4a", 0.3308, 0.0424, 0.8391], ["O", "4a", 0.0285, 0.4081, 0.2387], ["O", "4a", 0.1291, 0.2969, 0.0522], ["O", "4a", 0.2018, 0.0687, 0.4131], ["O", "4a", 0.2615, 0.2919, 0.7718], ["O", "4a", 0.3683, 0.4076, 0.5743], ["O", "4a", 0.437, 0.2289, 0.9377], ["F", "4a", 0.1006, 0.1976, 0.6091], ["F", "4a", 0.2961, 0.2125, 0.2195], ["F", "4a", 0.4641, 0.2763, 0.3829]], "relaxed_in": "r²SCAN", "starting_structure": "a calculated one from the Materials Project"}, "ground_state": {"method": "r²SCAN", "program": "dft", "energy_above_hull_meV_per_atom": 33, "magnetic_order": "none"}, "notes_on_the_results": {"notes": ["Without the coupling, neither edge is a threefold level that lies clear of the other bands, so no split-off energy is given.", "Spins at the valence edge: the band's two branches lie within 1 meV of each other. Near Γ they have no splitting that is linear in k, or one with a coefficient under 0.05 eV Å.", "Spins at the conduction edge: the band's two branches lie 15 meV apart. The edge lies 0.125 Å⁻¹ from the zone-boundary point k = (1, 0, 0), where time reversal makes them meet, and 9.9 meV lower than the band there. Near that point they part by 2αk, with a linear coefficient α of 0.07 eV Å along [0 1 0] and next to nothing across it. The spins keep mostly to one axis, roughly along [3 0 −2]. Their component along it makes up 99% of their squared length, with each direction of k weighted by its splitting squared. Rashba's pattern makes up 53% of the spins' squared length, with the same weights.", "The remaining notes are on the crystal's structure and ground state.", "The crystal's relaxation moved far from the starting structure.", "Another structure of this formula, one from the Materials Project in space group Cc too but with its atoms arranged differently, lies 29 meV per atom below the crystal."]}, "run_times": {"this_property": ["r²SCAN+SOC single point with band energies (24 atoms, 30 k-points, with a search for the band edges over many further k-points): 1.8 min on 16 vCPUs (Intel Xeon)."]}}